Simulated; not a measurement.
{"formula": "BaF2", "space_group": "Fm-3m", "property": "shifts of the vibrations at Γ with pressure", "method": {"name": "harmonic modes at Γ, from force constants by perturbation theory in r²SCAN, in cells with 2% less and more volume, with the shape and atoms relaxed", "program": "The DFT code, with our own scripts for the modes and their slopes", "known_error": "In our tests on 14 insulators without moments, half of 62 measured slopes, all under 10 cm⁻¹ per GPa, were met within 0.4, and nine in ten within 1.1."}, "notes": ["A Grüneisen parameter is −d ln ν/d ln V, and a slope is that times the frequency over the bulk modulus, both at zero pressure and 0 K.", "Polar modes are taken at their transverse frequencies.", "In our tests, two codes' Grüneisen parameters differed by up to 0.15 for lines above 170 cm⁻¹, and mostly by up to 0.4 for those from 90 to 150, and none under 90 was compared.", "The remaining notes are on the crystal's structure and ground state.", "The gap of a halide in r²SCAN is typically 25 to 35% too narrow, by our tests."], "structure": {"cell": {"a": 6.194}, "sites": [["Ba", "4a", 0, 0, 0], ["F", "8c", 0.25, 0.25, 0.25]], "relaxed_in": "r²SCAN", "starting_structure": "a measured one from the Crystallography Open Database"}, "values": {"highest_mode_slope_cm-1_per_GPa": 6.5, "highest_mode_gruneisen_parameter": 1.65, "least_gruneisen_parameter_of_modes_from_50_cm-1": 1.65, "modes": [{"frequency_cm-1": 185, "symmetry": "T1u", "allowed_in": "infrared", "gruneisen_parameter": 2.63, "slope_cm-1_per_GPa": 8.0, "kinetic_energy_and_motion": "F 78%, Ba 22%"}, {"frequency_cm-1": 243, "symmetry": "T2g", "allowed_in": "Raman", "gruneisen_parameter": 1.65, "slope_cm-1_per_GPa": 6.5, "kinetic_energy_and_motion": "F 100%"}], "bulk_modulus_GPa": 61}, "measured": ["Measured: bulk modulus 57 GPa.", "Measured: bulk modulus 58.1 GPa (adiabatic).", "Measured: bulk modulus 57 GPa (cubic, 293 K, polycrystal average from single-crystal data)."], "ground_state": {"method": "r²SCAN", "program": "dft", "energy_above_hull_meV_per_atom": 0, "magnetic_order": "none"}, "notes_on_the_results": {"notes": ["A separate calculation of its harmonic spectrum, by frozen waves, found no imaginary mode at its own wavevectors."]}, "run_times": {"this_property": ["r²SCAN relaxation in a fixed cell, 3 runs (3 atoms, 9×9×9 k-mesh, 1 step): 5 to 6 s each on 4 vCPUs (AMD EPYC), summing to 17 s.", "r²SCAN DFPT Γ-point phonons with their ground state, 3 runs (3 atoms, 6×6×6 k-mesh): 11 to 13 s each on 4 vCPUs (AMD EPYC), summing to 36 s.", "Together these used 3.5 vCPU-minutes."]}}